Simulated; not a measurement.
{"formula": "Ba12SrAg5", "space_group": "Immm", "property": "electric field gradients and quadrupole couplings", "method": {"name": "r²SCAN", "program": "dft", "known_error": "These runs use the DFT code's usual PAW data, as the ground state did."}, "notes": ["The gradients are for atoms at rest. Vzz is the tensor's principal value of largest size. A coupling is the size of eQVzz/h, for the isotope's tabulated quadrupole moment Q (Stone, IAEA, INDC(NDS)-0833, 2021). A site's number counts its element's sites in the structure's order.", "The gradients are those of the magnetic state, whose order, uneven filling of the orbitals or slight distortion can give a site a gradient or an asymmetry that the structure's symmetry forbids. Where it makes a site's atoms differ, the largest is given. An NQR line leaves out the hyperfine field of that order, which would split it.", "The remaining notes are on the crystal's structure and ground state.", "r²SCAN can give a metal moments that are too large, or that the real one lacks, and can choose the wrong order."], "caution": "Some of these results are doubtful; see the notes after them.", "values": {"sites": {"Ba1": {"Vzz_1e21_V_per_m2": -4.03, "asymmetry": 0.92, "Vzz_axis": "at 32° to its shortest bond (to Ag)", "isotope": "137Ba", "quadrupole_coupling_size_MHz": 23.0, "highest_NQR_line_MHz": 13.0}, "Ba2": {"Vzz_1e21_V_per_m2": -2.15, "asymmetry": 0.26, "Vzz_axis": "at 52° to its shortest bond (to Ag)", "isotope": "137Ba", "quadrupole_coupling_size_MHz": 12.3, "highest_NQR_line_MHz": 6.21}, "Ba3": {"Vzz_1e21_V_per_m2": -3.06, "asymmetry": 0.74, "Vzz_axis": "at 25° to its shortest bond (to Ag)", "isotope": "137Ba", "quadrupole_coupling_size_MHz": 17.4, "highest_NQR_line_MHz": 9.48}, "Sr": {"Vzz_1e21_V_per_m2": 2.12, "asymmetry": 0.2, "isotope": "87Sr", "quadrupole_coupling_size_MHz": 15.6, "highest_NQR_line_MHz": 2.6}, "Ag1": {"Vzz_1e21_V_per_m2": -13.1, "asymmetry": 0.06}, "Ag2": {"Vzz_1e21_V_per_m2": 6.79, "asymmetry": 0.61}, "Ag3": {"Vzz_1e21_V_per_m2": 7.45, "asymmetry": 0.18}}}, "structure": {"cell": {"a": 11.574, "b": 12.057, "c": 12.592}, "sites": [["Ba", "8l", 0, 0.1867, 0.2996], ["Ba", "8m", 0.3141, 0, 0.1783], ["Ba", "8n", 0.2019, 0.3231, 0], ["Sr", "2a", 0, 0, 0], ["Ag", "2c", 0.5, 0.5, 0], ["Ag", "4h", 0, 0.3781, 0.5], ["Ag", "4j", 0.5, 0, 0.3858]], "relaxed_in": "r²SCAN", "starting_structure": "a calculated one from the Alexandria database"}, "ground_state": {"method": "r²SCAN", "program": "dft", "energy_above_hull_meV_per_atom": null, "magnetic_order": "ferromagnetic", "kind_of_order_is_decided_in_this_method": false}, "notes_on_the_results": {"notes": ["At Sr, Ag1, Ag2 and Ag3, a coarser mesh of k-points may change the gradient by up to a quarter, or by 0.04 × 10²¹ V/m² where it is small.", "Where the asymmetry is near 1, Vzz's sign and axis say little.", "The remaining notes are on the crystal's structure and ground state.", "We don't give the energy above the hull, which is in doubt."]}, "run_times": {"this_property": ["r²SCAN single point with electric field gradients (18 atoms, 6×6×6 k-mesh, spin-polarised): 8.7 min on 16 vCPUs (Intel Xeon).", "r²SCAN single point with electric field gradients on a coarser k-mesh as a check (18 atoms, 96 k-points, spin-polarised): 5.7 min on 16 vCPUs (Intel Xeon).", "Together these used 3.9 vCPU-hours."]}}